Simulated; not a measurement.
{"material": "amorphous SiO₂/largely crystalline HfO₂ with an oxide layer of 50% Gd and 50% Y", "family": "dipole layers between amorphous silica and largely crystalline hafnia", "design": {"dopant": "Y", "codopant": "Gd", "share": 50}, "added_cations_1e14_per_cm2": {"Gd": 3.63, "Y": 3.63}, "method": "Learned potentials made this structure. NEP89 quenched the two films, and PET-MAD relaxed them, and then, with every mass set to 25 u, melted the middle of the stack at 5000 K, held it at 3200 K for 4.5 ps, cooled it to 1400 K in 9 ps and then to 100 K, and relaxed it. r²SCAN in VASP at 420 eV (PAW, Γ point, dipole correction) then relaxed it for up to 12 steps, towards 0.12 eV/Å. Atoms tagged 0 stayed where the potentials put them, and those tagged 2 moved as one body. A threshold shift is the vacuum step of a blank, which is the same stack with a layer of HfO₂, less this stack's. The learned potential is poor for open 4f shells, so it melted Y in place of Gd, and only the DFT relaxation tells the two apart. There Gd is trivalent, with its 4f electrons held in the core, so their levels are left out of the gap. Our DFT code has no PAW file of Eu, Gd or Yb with 4f in the core, so VASP calculated these cells. The undoped ones are our DFT code's.", "check_against_measurements": "This method missed its check: for six elements, differences between mean shifts were 0.32 V off, where 0.25 was allowed and predicting no change gives 0.44. That supports a large change's direction, and not its size. The other quantities are unchecked. Measured with Gd alone, in other stacks: about −0.35 V from a cap of unknown dose, though +0.11 V without the gate's silicon overlayer (Caraveo-Frescas et al., Applied Physics Letters, 2012). Measured with Y alone, in other stacks: −0.14 V for 0.1 nm of its oxide, and −0.22 V for 0.7 nm (Zheng et al., IEEE Transactions on Electron Devices, 2022).", "limits": "There is no silicon channel, gate metal or fixed charge, and the layer was put at the interface by hand. The potentials have no explicit long-range electrostatics. PET-MAD's energies favour large dipoles more than r²SCAN's do, so it probably exaggerates differences between layers. The slab's free faces can set its gap. The melt's height is fixed by an assumed volume for each oxide, which the added thickness mostly repeats.", "note": "This is one small glass. Its step scatters from glass to glass by 0.6 to 1.2 V, depending on the layer, so only the mean of many is a prediction. A state's shares are of its weight inside VASP's PAW spheres, and another division would give other shares.", "zero_of_the_shifts": "The blank only adds HfO₂ to HfO₂, which should shift nothing, yet its vacuum step lies 0.26 ± 0.05 V from that of the stack with no layer, for an unknown cause. So the zero of these shifts is unsure by about that much, and those from the blank were mostly more negative than the measured ones.", "threshold_shift_of_all_cells_V": {"mean": -0.5, "standard_error": 0.072, "cells": 128, "mean_from_the_stack_with_no_layer": -0.236}, "r2SCAN": {"vacuum_step_hafnia_less_silica_eV": -0.003, "slab_gap_eV": 3.683, "highest_filled_state_shares": {"O": 0.94, "Si": 0.0, "Hf": 0.05, "Gd": 0.01, "Y": 0.0}, "lowest_empty_state_shares": {"O": 0.15, "Si": 0.04, "Hf": 0.0, "Gd": 0.2, "Y": 0.61}, "threshold_shift_V": -1.052, "largest_force_left_eV_per_angstrom": 0.311, "dopants": {"Gd": {"effective_coordination_number": 5.7, "oxygen_bond_angstrom": 2.316, "share_of_its_oxygens_on_Si": 0.57, "share_of_its_oxygens_on_Hf": 0.52}, "Y": {"effective_coordination_number": 4.8, "oxygen_bond_angstrom": 2.245, "share_of_its_oxygens_on_Si": 0.78, "share_of_its_oxygens_on_Hf": 0.22}}, "Si_O_Si_bridges": 39, "oxygens_on_one_Si": 18, "O_O_bonds": 0}, "structure_from_the_learned_potentials": {"cell_angstrom": [10.5, 10.5, 29.0], "elements": "O Si O O O Si Si Si Si O O Si O O Si O O Si O O O Si O O O O O Si Si Si O O O O O Si O Si O Si O O O Si Si O O O Si Si O O Si O Si O O O O O O Si O O Si O O O O O O Si Hf O O Hf O Hf O Hf O O Hf O Hf O O O O O Hf Hf Hf O O Hf O O O Hf O Hf O Hf O O O O Hf Hf Hf Hf O Hf O O O Hf O O O O O Hf O Hf O O O O Hf O O O O Hf O O O O O Hf O O Gd Y O O O O O O O O O O Y Gd Y Gd Gd O Y O", "tags": "00010110100001111010110111100011010001011100000110011110100001100101011122221121112222111111222122112222111122111222211221212211111221112122221111111111111111111111", "positions_angstrom": [[9.705, 2.914, 5.154], [5.353, 4.503, 6.565], [2.316, 9.972, 5.679], [7.557, 3.103, 10.622], [0.91, 6.389, 7.495], [9.15, 6.898, 14.477], [4.478, 2.573, 11.281], [0.956, 6.766, 5.896], [1.49, 10.2, 11.916], [6.154, 0.969, 7.76], [7.594, 1.298, 5.592], [10.492, 2.656, 8.304], [0.578, 3.699, 7.209], [8.814, 8.211, 10.57], [4.026, 5.366, 15.616], [2.676, 4.907, 9.265], [1.96, 10.189, 10.298], [9.18, 1.547, 5.931], [5.285, 9.615, 9.581], [6.654, 5.392, 6.186], [9.19, 6.914, 12.847], [3.218, 10.065, 14.288], [1.204, 1.643, 8.682], [3.719, 6.82, 14.899], [8.45, 10.343, 12.273], [1.272, 0.911, 18.159], [2.768, 5.417, 16.709], [7.882, 5.614, 7.191], [3.874, 9.891, 6.216], [2.011, 6.292, 8.68], [10.071, 8.082, 15.101], [6.808, 7.098, 11.473], [5.508, 2.968, 6.048], [1.81, 7.32, 9.902], [10.183, 0.298, 5.581], [0.75, 9.684, 6.144], [4.953, 0.424, 5.513], [8.369, 6.827, 11.488], [9.308, 1.839, 7.529], [4.325, 5.033, 9.509], [9.934, 0.01, 9.97], [4.772, 6.569, 9.946], [0.666, 5.363, 5.072], [6.073, 1.426, 6.195], [3.725, 6.947, 6.378], [9.153, 5.271, 6.346], [5.13, 4.514, 8.186], [4.715, 4.069, 10.736], [2.018, 2.224, 13.24], [10.303, 4.247, 5.888], [4.221, 5.457, 5.92], [9.898, 3.461, 9.545], [0.832, 0.109, 9.117], [2.927, 1.259, 14.27], [8.423, 4.152, 9.825], [3.804, 10.355, 7.78], [9.739, 3.232, 15.87], [2.442, 7.147, 5.442], [4.506, 8.368, 6.141], [0.769, 9.697, 7.778], [0.193, 8.203, 5.678], [9.411, 9.575, 11.237], [1.133, 3.376, 13.942], [7.91, 7.113, 7.842], [4.909, 0.551, 8.729], [3.006, 2.616, 12.016], [7.689, 4.542, 8.412], [4.485, 1.606, 9.897], [3.37, 6.848, 7.974], [5.512, 2.124, 12.456], [0.278, 9.165, 12.042], [10.102, 3.888, 14.44], [1.003, 6.426, 23.489], [0.994, 2.424, 21.921], [1.003, 4.949, 22.105], [4.501, 1.172, 23.502], [6.217, 8.513, 20.144], [2.8, 10.179, 18.565], [2.752, 5.276, 23.921], [1.046, 2.192, 19.78], [4.518, 8.562, 18.03], [9.367, 0.372, 16.136], [6.25, 3.835, 22.395], [6.253, 0.024, 23.928], [0.999, 1.169, 23.501], [7.999, 10.203, 22.107], [6.291, 0.897, 20.048], [2.822, 3.527, 20.314], [7.75, 5.903, 18.584], [0.405, 6.378, 17.926], [2.889, 4.718, 18.631], [4.593, 2.089, 19.789], [8.001, 6.425, 23.492], [4.497, 7.673, 21.914], [1.001, 10.204, 22.1], [6.238, 4.482, 18.01], [2.75, 2.466, 23.876], [7.996, 2.426, 21.916], [7.814, 0.959, 18.097], [8.199, 2.09, 16.373], [6.253, 7.715, 23.869], [8.0, 1.174, 23.5], [4.502, 10.2, 22.112], [2.751, 3.834, 22.4], [9.691, 3.596, 20.3], [4.542, 0.664, 18.177], [2.826, 1.022, 20.097], [9.789, 6.265, 20.168], [6.25, 9.087, 22.397], [9.75, 9.09, 22.386], [6.318, 9.99, 18.386], [9.707, 4.884, 18.689], [8.237, 3.451, 18.147], [4.501, 6.42, 23.496], [2.744, 7.718, 23.866], [9.743, 2.47, 23.878], [7.996, 7.675, 21.907], [0.902, 7.5, 19.668], [2.576, 6.35, 19.78], [9.752, 5.28, 23.919], [4.5, 4.949, 22.106], [5.448, 5.695, 16.444], [9.751, 7.721, 23.856], [4.383, 7.489, 19.77], [4.497, 2.422, 21.916], [2.749, 9.086, 22.392], [2.833, 9.608, 12.64], [1.284, 8.754, 18.018], [8.053, 8.793, 18.323], [2.757, 8.858, 20.19], [8.137, 7.511, 19.793], [9.752, 0.026, 23.917], [6.251, 5.274, 23.92], [9.826, 8.806, 20.197], [6.374, 3.035, 16.454], [8.004, 2.152, 19.811], [2.746, 0.024, 23.92], [4.145, 3.985, 14.815], [8.0, 4.953, 22.104], [1.003, 7.675, 21.903], [6.248, 2.466, 23.87], [9.749, 3.837, 22.4], [6.304, 3.512, 20.069], [1.026, 3.784, 18.482], [9.86, 10.184, 18.177], [8.227, 9.736, 14.832], [7.353, 1.392, 14.588], [9.785, 1.122, 19.862], [4.914, 5.759, 19.051], [4.791, 9.931, 14.482], [9.065, 3.497, 13.301], [4.388, 3.399, 18.217], [10.013, 5.525, 14.83], [2.334, 9.317, 15.366], [1.019, 1.112, 12.524], [8.783, 5.544, 10.606], [3.558, 8.308, 10.516], [6.695, 7.835, 9.429], [5.169, 2.076, 14.82], [1.475, 7.405, 16.121], [5.509, 7.924, 15.751], [6.589, 9.703, 16.386], [7.801, 2.03, 12.422], [7.632, 7.385, 14.891]]}, "structure_after_r2SCAN": {"cell_angstrom": [10.5, 10.5, 29.0], "elements": "O Si O O O Si Si Si Si O O Si O O Si O O Si O O O Si O O O O O Si Si Si O O O O O Si O Si O Si O O O Si Si O O O Si Si O O Si O Si O O O O O O Si O O Si O O O O O O Si Hf O O Hf O Hf O Hf O O Hf O Hf O O O O O Hf Hf Hf O O Hf O O O Hf O Hf O Hf O O O O Hf Hf Hf Hf O Hf O O O Hf O O O O O Hf O Hf O O O O Hf O O O O Hf O O O O O Hf O O Gd Y O O O O O O O O O O Y Gd Y Gd Gd O Y O", "tags": "00010110100001111010110111100011010001011100000110011110100001100101011122221121112222111111222122112222111122111222211221212211111221112122221111111111111111111111", "positions_angstrom": [[9.705, 2.914, 5.154], [5.353, 4.503, 6.565], [2.316, 9.972, 5.679], [7.531, 2.984, 10.525], [0.91, 6.389, 7.495], [9.366, 6.597, 14.268], [4.566, 2.492, 11.233], [0.956, 6.766, 5.896], [1.466, 10.093, 11.872], [6.154, 0.969, 7.76], [7.594, 1.298, 5.592], [10.492, 2.656, 8.304], [0.578, 3.699, 7.209], [8.94, 8.044, 10.333], [4.193, 4.75, 15.053], [2.686, 4.905, 9.262], [1.955, 10.144, 10.261], [9.18, 1.547, 5.931], [5.267, 9.63, 9.595], [6.654, 5.392, 6.186], [9.433, 6.951, 12.659], [3.406, 9.704, 14.078], [1.204, 1.643, 8.682], [3.824, 6.18, 14.305], [8.289, 10.102, 11.924], [1.621, 0.214, 17.4], [2.982, 4.777, 16.174], [7.882, 5.614, 7.191], [3.874, 9.891, 6.216], [2.011, 6.292, 8.68], [10.204, 7.76, 15.027], [6.933, 7.205, 11.52], [5.508, 2.968, 6.048], [1.8, 7.312, 9.901], [10.183, 0.298, 5.581], [0.75, 9.684, 6.144], [4.953, 0.424, 5.513], [8.465, 6.794, 11.403], [9.308, 1.839, 7.529], [4.334, 4.996, 9.533], [9.925, -0.0, 9.857], [4.802, 6.531, 9.967], [0.666, 5.363, 5.072], [6.073, 1.426, 6.195], [3.725, 6.947, 6.378], [9.153, 5.271, 6.346], [5.13, 4.514, 8.186], [4.734, 4.032, 10.759], [2.271, 2.001, 13.243], [10.303, 4.247, 5.888], [4.221, 5.457, 5.92], [9.898, 3.448, 9.545], [0.862, 0.112, 9.091], [3.062, 0.861, 14.182], [8.394, 4.073, 9.798], [3.804, 10.355, 7.78], [10.048, 3.188, 15.884], [2.442, 7.147, 5.442], [4.506, 8.368, 6.141], [0.769, 9.697, 7.778], [0.193, 8.203, 5.678], [9.408, 9.451, 10.998], [1.397, 3.167, 13.918], [7.91, 7.113, 7.842], [4.909, 0.551, 8.729], [3.099, 2.375, 11.916], [7.689, 4.542, 8.412], [4.466, 1.65, 9.794], [3.37, 6.848, 7.974], [5.626, 1.892, 12.291], [0.194, 9.138, 11.942], [10.384, 3.616, 14.355], [1.357, 5.619, 22.78], [1.348, 1.617, 21.212], [1.356, 4.142, 21.396], [4.855, 0.365, 22.792], [6.556, 7.777, 19.472], [3.125, 9.451, 17.775], [3.106, 4.468, 23.212], [1.37, 1.416, 19.07], [4.883, 7.862, 17.37], [9.7, 0.079, 15.33], [6.604, 3.028, 21.686], [6.606, -0.783, 23.218], [1.353, 0.362, 22.792], [8.352, 9.396, 21.398], [6.608, 0.157, 19.342], [3.209, 2.74, 19.628], [8.06, 5.249, 17.872], [0.69, 5.675, 17.274], [3.243, 4.0, 18.038], [4.902, 1.356, 19.076], [8.355, 5.618, 22.782], [4.851, 6.866, 21.204], [1.355, 9.397, 21.39], [6.558, 3.88, 17.473], [3.103, 1.659, 23.166], [8.35, 1.618, 21.206], [8.054, 0.347, 17.305], [8.55, 1.695, 15.805], [6.607, 6.908, 23.16], [8.354, 0.367, 22.79], [4.856, 9.393, 21.403], [3.105, 3.027, 21.69], [10.055, 2.796, 19.607], [4.872, -0.004, 17.396], [3.16, 0.267, 19.328], [10.096, 5.503, 19.464], [6.604, 8.28, 21.688], [10.104, 8.283, 21.676], [6.642, 9.306, 17.728], [10.058, 4.104, 17.985], [8.456, 2.766, 17.658], [4.855, 5.613, 22.787], [3.098, 6.911, 23.157], [10.097, 1.663, 23.168], [8.35, 6.868, 21.197], [1.197, 6.748, 19.027], [2.894, 5.642, 19.123], [10.106, 4.473, 23.21], [4.854, 4.142, 21.397], [5.608, 5.096, 15.844], [10.105, 6.914, 23.147], [4.693, 6.801, 19.117], [4.851, 1.614, 21.207], [3.103, 8.279, 21.682], [2.74, 9.298, 12.532], [1.588, 8.029, 17.435], [8.357, 8.155, 17.658], [3.133, 8.143, 19.487], [8.485, 6.816, 19.096], [10.106, -0.781, 23.208], [6.605, 4.467, 23.21], [10.149, 8.049, 19.522], [6.78, 2.705, 15.812], [8.335, 1.374, 19.138], [3.1, -0.784, 23.211], [4.212, 3.336, 14.296], [8.354, 4.146, 21.395], [1.357, 6.868, 21.194], [6.602, 1.659, 23.161], [10.103, 3.03, 21.691], [6.582, 2.772, 19.421], [1.399, 3.077, 17.891], [10.205, 9.458, 17.254], [8.329, 9.34, 14.252], [7.438, 0.872, 14.221], [10.097, 0.358, 19.023], [5.196, 5.035, 18.463], [4.976, 9.587, 13.914], [9.236, 2.933, 13.463], [4.715, 2.683, 17.49], [10.353, 5.274, 14.381], [2.802, 8.861, 15.29], [1.129, 0.99, 12.544], [8.713, 5.409, 10.66], [3.556, 8.277, 10.511], [6.675, 7.843, 9.424], [5.349, 1.492, 14.706], [1.736, 6.715, 15.59], [5.667, 7.301, 15.184], [6.808, 9.091, 15.74], [7.845, 1.784, 12.241], [7.808, 6.773, 14.585]]}, "run_times": ["melt and quench of 2 cells with the learned potential PET-MAD, 64 runs (164 atoms): 1,919 to 4,267 s each on 4 vCPUs (AMD EPYC, Intel Xeon).", "r²SCAN relaxation in VASP, 128 runs (164 atoms): 941 to 3,904 s each on 16 vCPUs (AMD EPYC, Intel Xeon).", "HSE06 single point in VASP, 4 runs (164 atoms): 1,253 to 2,311 s each on 16 vCPUs (AMD EPYC, Intel Xeon)."]}